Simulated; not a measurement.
{"formula": "Ti7TaC8", "space_group": "Fm-3m", "property": "phonon-limited electrical resistivity", "method": {"name": "Harmonic phonons and their coupling to the electrons by linear response in r²SCAN, without spin–orbit coupling, and then the Boltzmann equation, whose result our own script scales to the converged plasma energy", "program": "dft", "known_error": "In our tests it gave 0.35 to 1.6 times the measured resistivities of 37 compounds, and typically 0.85 times."}, "notes": ["The resistivity is the ordered model's. Scattering by disorder is left out, and can far outweigh the phonons', so the disordered alloy's may be many times higher.", "The mesh of phonons stands for a supercell 12 Å wide. The electrons' smearing of 0.4 eV, with which the phonons were calculated, can hide a weak charge-density wave.", "The wire is a square one along an edge of the cubic cell, whose walls scatter every electron diffusely. Wires in other directions may differ: in our two tests on cubic metals, they gave up to 7% more in NiAl, and about twice as much in ReO₃.", "Spin–orbit coupling is left out, which may matter with Ta.", "In our tests on 20 superconductors, λ in r²SCAN was typically 1.5 times the value inferred from experiment."], "values": {"resistivity_300K_microohm_cm": 13, "resistivity_rise_300K_percent_per_K": 0.53, "resistivity_77K_microohm_cm": 0.66, "resistivity_of_8nm_wire_along_best_of_three_axes_300K_microohm_cm": 24, "current_weighted_mean_free_path_300K_nm": 14, "drude_lifetime_300K_fs": 18, "electronic_thermal_conductivity_by_wiedemann_franz_300K_W_per_m_K": 55, "plasma_energy_eV": 4.5, "root_mean_square_fermi_speed_1e6_m_per_s": 0.7, "states_of_both_spins_at_fermi_level_per_eV_per_atom": 0.16, "electron_phonon_coupling_lambda": 0.3, "transport_electron_phonon_coupling": 0.34, "phonon_energy_below_which_half_of_the_transport_coupling_lies_meV": 63, "phonon_energy_below_which_half_of_the_resistivity_at_77K_lies_meV": 20}, "structure": {"cell": {"a": 8.693}, "sites": [["Ti", "4a", 0, 0, 0], ["Ti", "24d", 0, 0.25, 0.25], ["Ta", "4b", 0.5, 0.5, 0.5], ["C", "8c", 0.25, 0.25, 0.25], ["C", "24e", 0.2489, 0, 0]], "relaxed_in": "r²SCAN", "starting_structure": "an ordered model of a disordered alloy, made by putting other elements into a structure from the Materials Project or the Crystallography Open Database and relaxing it with the learned potential PET-OMat"}, "ground_state": {"method": "r²SCAN", "program": "dft", "energy_above_hull_meV_per_atom": 0, "magnetic_order": "none"}, "notes_on_the_results": {"notes": ["In μΩ cm, the resistivity is 1207 times the transport coupling, λ_tr, over the square of the plasma energy in eV, times 0.71 for how fully 300 K excites the phonons, and times 0.94 for the rest: the current favours the states that scatter least, and the bands change within kT of the Fermi level. The rise with temperature and the value at 77 K are by Ziman's formula, which at 77 K lay 10 to 80% above the full Boltzmann equation in our tests.", "The mean free path isn't scaled to the converged plasma energy, and its convergence with the mesh for the Fermi surface wasn't checked. With an eighth of the points on the mesh for the Fermi surface, the resistivity comes out 3% lower, and the wire's differs by 19%. The density of states on the mesh for the Fermi surface is 3% above the converged one, so λ is probably about as much too high. The phonons' own mesh wasn't refined."]}, "run_times": {"this_property": ["r²SCAN single point, 2 runs (16 atoms): 7 s (4×4×4 k-mesh) and 10 s (8×8×8 k-mesh) on 4 vCPUs (AMD EPYC).", "r²SCAN relaxation (16 atoms, 6×6×6 k-mesh, 2 steps): 8 s on 4 vCPUs (AMD EPYC).", "r²SCAN DFPT electron–phonon coupling with its ground state, Boltzmann resistivity and Eliashberg equations (16 atoms, 6×6×6 k-mesh, 2×2×2 q-mesh, 14×14×14 fine k- and q-mesh): 36 min on 60 vCPUs (Intel Xeon).", "Together these used 36 vCPU-hours."]}}